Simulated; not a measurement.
{"film": "amorphous In–Zn oxide (In:Zn = 5:1)", "defect": "one added H", "method": "Plane-wave PAW DFT in VASP 6.6.1, with the potentials In_d, Ga_d_GW, Zn, O and H, at 450 eV, in a periodic amorphous cell of about 72 metal atoms, made self-consistent at the one k-point (¼, ¼, ¼). Each run begins with a rough one in PBEsol, which in a charged cell gives a BRMIX warning, as it starts from neutral atoms. Every run is a single point at a structure that r²SCAN relaxed in our DFT code, in a cell that a learned potential had quenched. A defect's structure is a minimum from a search about one site. It needn't be the lowest there, nor its charge the stable one. The cell has one defect for about 100 O, and a uniform background cancels any charge. Its O are matched to the perfect film's by the least movement, which also names any vacant site, and a distance from the defect is from the nearest of that site and its H. The O K edge is the absorption of X-rays by one O's 1s electron, in the dipole approximation, as the mean of three polarisations. The cell is made self-consistent, without spin, with a whole 1s electron or half of one taken from that O and from the cell, in the meta-GGA r²SCAN or LAK. With that density held, the empty levels are found at four special k-points. A line's energy is its level, plus the cost in total energy of the whole hole in the same functional, plus one constant for each method, which puts crystalline ZnO's highest peak at 537.6 eV, the median of seven published spectra, which span 1.1 eV. Lines are Gaussians, 1 eV wide at half height, and there are no vibrations or excitations of a second electron. Everything is for 528 to 548 eV. The edge is where the cross-section first reaches 0.25 Mb, the mean energy is weighted by it, and a peak is a maximum that stands out by 3% of the highest. An initial-state shift is the depth of r²SCAN's 1s level with no hole, less the mean in the perfect cell. For that, the levels of the half of the atoms that lie furthest from the defect are aligned with the perfect cell's. The O is the hydroxyl's, or at a vacancy the one within 4 Å whose level the vacancy changes most, up or down. It's compared with the O at the same site of the perfect film. A film's spectrum would be the mean over all its O. The initial-state shifts aren't corrected for the charged defect's periodic images or background. In, Ga and Zn count as bonded to O within 2.65, 2.35 and 2.5 Å, and to H within 2.45, 2.2 and 2.25, and H to O within 1.3.", "film's_making": "The film is modelled by 7 cubic, periodic and stoichiometric cells of 174 atoms, with no surface and no hydrogen of their own. A learned potential cooled each from a melt, at 30 K/ps from 1,900 to 700 K, at no pressure. Most compositions were cooled more slowly, but those like this one then tend to crystallise. 1 more of this film's cells was dropped for beginning to crystallise. r²SCAN relaxed the cells to zero pressure, though a cube keeps a shear stress of about 1 GPa, and aged them: it put a vacancy (neutral, and +2) or a proton at each O, or a hydride beside each metal atom, relaxed, undid that and relaxed again, and kept any form that was over 0.04 eV lower with no O–O or metal–metal bond. A wider search can still find lower ones. A sputtered or ALD film isn't made so, and its structure may differ.", "known_errors": "At three sites in r²SCAN with a whole hole, a 3×3×3 mesh in place of the four k-points changed the cross-section by 1% on average, and moved the edge and peaks by at most 0.1 eV, though a faint peak can come or go. No larger cell was tried, and no second code has repeated a spectrum.", "lab_check": "Six measured peaks of crystalline β-Ga₂O₃, In₂O₃ and Mg(OH)₂ were compared with our nearest ones. On the scale that we had fixed beforehand, from the highest peaks of ZnO and MgO, r²SCAN's with a whole hole were 1.0 eV off on average, or 30% of the peaks' spacing, which misses our bar of 15%. That matched different peaks of MgO, so after seeing the spectra we set the scale here on ZnO alone. On it the miss is 0.5 eV (15%) with a whole hole in either functional, which is no fresh test. Half a hole does as well on the oxides, but gives no separate first peak in the hydroxide. The heights weren't checked, and we found no measured spectrum of a film like these or of a defect.", "series": "O K edges: added H atoms in amorphous In–Zn oxide (In:Zn = 5:1)", "cell": {"name": "cell 3, site 108", "atoms_with_no_defect": "In60 Zn12 O102", "side_Å": 13.24, "film's_density_g/cm³": 6.63}, "charge": "+1", "hydrogen_is": "a hydroxyl", "atoms_within_4_Å_of_the_defect_or_described_below,_by_their_numbers_in_this_cell,_xyz_in_Å": "H 174: 0.00 0.00 0.00; O 130: 0.11 -0.88 0.44; O 134: -0.25 1.59 -0.79; Zn 62: 1.98 -1.27 -0.21; O 95: -1.31 1.14 1.95; In 34: -2.20 1.43 0.07; O 137: 2.14 0.07 -1.64; In 53: -0.53 -0.82 2.53; In 25: 0.79 1.30 -2.63; In 39: -0.55 -3.01 -0.37; O 108: -1.32 -2.23 -2.12; O 133: 1.13 0.44 3.15; O 116: -3.34 -0.37 -0.38; O 165: 1.52 -2.98 -1.09; In 0: 0.68 3.49 -0.38; O 99: -0.25 -3.18 1.67; In 13: 0.65 2.39 2.69; O 114: 3.57 -0.60 0.72; O 91: 0.42 -0.43 -3.83; O 87: -0.40 3.70 1.38", "O": "atom 130", "is": "a hydroxyl's O", "neighbours_(and_how_many_O_each_metal_has)": "Zn at 2.02 Å (4 O), In at 2.18 Å (6 O), In at 2.37 Å (6 O); H at 0.992 Å", "from_the_defect_Å": 0.99, "in_the_perfect_film": "Zn at 1.99 Å (4 O), In at 2.17 Å (6 O), In at 2.22 Å (5 O), In at 2.23 Å (6 O)", "moved_from_there_Å": 0.29, "initial-state_shift_in_r²SCAN_eV": 0.73, "of_which_the_change_from_the_perfect_film_eV": 0.73, "absorption_in_the_perfect_film": {"cross-section_in_Mb_at_every_0.5_eV_from_528_eV": {"r²SCAN, whole hole": "0.00 0.00 0.00 0.00 0.01 0.04 0.10 0.20 0.41 0.71 0.90 0.98 1.01 0.90 0.62 0.46 0.56 0.71 0.71 0.69 0.74 0.76 0.72 0.67 0.64 0.55 0.47 0.43 0.37 0.35 0.35 0.34 0.34 0.31 0.27 0.27 0.29 0.32 0.34 0.34 0.36", "r²SCAN, half a hole": "0.00 0.00 0.00 0.01 0.04 0.08 0.15 0.26 0.48 0.72 0.86 0.97 1.08 0.98 0.67 0.60 0.73 0.80 0.78 0.81 0.87 0.92 0.90 0.90 0.83 0.72 0.64 0.53 0.46 0.44 0.44 0.44 0.40 0.34 0.31 0.31 0.34 0.37 0.38 0.39 0.39", "LAK, whole hole": "0.00 0.00 0.00 0.00 0.01 0.05 0.11 0.22 0.45 0.74 0.90 0.97 0.99 0.85 0.57 0.45 0.58 0.70 0.67 0.65 0.69 0.71 0.69 0.64 0.61 0.52 0.46 0.43 0.37 0.35 0.35 0.34 0.32 0.30 0.27 0.27 0.30 0.33 0.34 0.33 0.35"}, "peaks_in_eV_(and_Mb)": {"r²SCAN, whole hole": "533.9 (1.02), 536.7 (0.72), 538.4 (0.76)", "r²SCAN, half a hole": "534.1 (1.09), 538.5 (0.92)", "LAK, whole hole": "533.8 (1.00), 536.6 (0.70), 538.5 (0.71)"}, "edge_eV": {"r²SCAN, whole hole": 531.66, "r²SCAN, half a hole": 531.46, "LAK, whole hole": 531.59}, "mean_energy_eV": {"r²SCAN, whole hole": 538.25, "r²SCAN, half a hole": 538.38, "LAK, whole hole": 538.22}}, "absorption_with_the_defect": {"cross-section_in_Mb_at_every_0.5_eV_from_528_eV": {"r²SCAN, whole hole": "0.00 0.00 0.00 0.00 0.00 0.00 0.00 0.01 0.03 0.09 0.17 0.31 0.48 0.58 0.65 0.76 0.84 0.81 0.86 1.19 1.35 1.23 1.13 1.13 1.04 0.82 0.65 0.53 0.44 0.36 0.32 0.33 0.33 0.32 0.31 0.32 0.32 0.32 0.33 0.35 0.37", "r²SCAN, half a hole": "0.00 0.00 0.00 0.00 0.00 0.00 0.01 0.03 0.07 0.12 0.21 0.35 0.46 0.50 0.53 0.66 0.73 0.63 0.62 0.79 0.95 1.01 1.09 1.28 1.45 1.42 1.27 1.03 0.77 0.57 0.48 0.45 0.43 0.41 0.41 0.39 0.36 0.37 0.38 0.41 0.42", "LAK, whole hole": "0.00 0.00 0.00 0.00 0.00 0.00 0.00 0.01 0.03 0.08 0.16 0.30 0.47 0.59 0.69 0.79 0.86 0.83 0.87 1.20 1.33 1.18 1.06 1.05 0.99 0.80 0.64 0.52 0.44 0.37 0.33 0.33 0.33 0.32 0.30 0.31 0.32 0.32 0.34 0.36 0.37"}, "peaks_in_eV_(and_Mb)": {"r²SCAN, whole hole": "536.1 (0.85), 537.9 (1.35)", "r²SCAN, half a hole": "535.9 (0.73), 540.1 (1.46)", "LAK, whole hole": "536.1 (0.86), 537.9 (1.34)"}, "edge_eV": {"r²SCAN, whole hole": 533.3, "r²SCAN, half a hole": 533.16, "LAK, whole hole": 533.35}, "mean_energy_eV": {"r²SCAN, whole hole": 539.33, "r²SCAN, half a hole": 539.93, "LAK, whole hole": 539.33}}, "change_from_the_perfect_film_eV": {"edge": {"r²SCAN, whole hole": 1.65, "r²SCAN, half a hole": 1.71, "LAK, whole hole": 1.77}, "mean energy": {"r²SCAN, whole hole": 1.08, "r²SCAN, half a hole": 1.55, "LAK, whole hole": 1.1}}, "run_times": ["r²SCAN ground state, with core levels and field gradients, in VASP, 2 runs (174 to 175 atoms): 604 to 653 s each on 16 vCPUs (AMD EPYC).", "r²SCAN single point with a core hole, and its absorption at that density, in VASP, 2 runs (174 to 175 atoms): 1,353 to 2,324 s each on 16 vCPUs (AMD EPYC).", "r²SCAN single point with half a core hole, and its absorption at that density, in VASP, 2 runs (174 to 175 atoms): 1,940 to 2,255 s each on 16 vCPUs (AMD EPYC, Intel Xeon).", "LAK single point with a core hole, and its absorption at that density, in VASP, 2 runs (174 to 175 atoms): 2,337 to 2,567 s each on 16 vCPUs (AMD EPYC, Intel Xeon).", "LAK ground state, with core levels and field gradients, in VASP, 2 runs (174 to 175 atoms): 641 to 675 s each on 16 vCPUs (AMD EPYC, Intel Xeon)."]}